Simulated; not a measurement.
{"formula": "MgMnGe", "space_group": "P4/nmm", "property": "electric field gradients and quadrupole couplings", "method": {"name": "r²SCAN", "program": "dft", "known_error": "In our tests on 74 crystals, none a known magnet or with a U, 83 quadrupole couplings lay typically 10% from the measured ones, but small ones can be far off, and in four salts with nearly degenerate d orbitals Fe's Mössbauer splittings were mostly 1.6 to 3 times too large."}, "notes": ["The gradients are for atoms at rest. Vzz is the tensor's principal value of largest size. A coupling is the size of eQVzz/h, for the isotope's tabulated quadrupole moment Q (Stone, IAEA, INDC(NDS)-0833, 2021).", "The gradients are those of the magnetic state, whose order, uneven filling of the orbitals or slight distortion can give a site a gradient or an asymmetry that the structure's symmetry forbids. Where it makes a site's atoms differ, the largest is given. An NQR line leaves out the hyperfine field of that order, which would split it.", "The remaining notes are on the crystal's structure and ground state.", "r²SCAN can give a metal moments that are too large, or that the real one lacks, and can choose the wrong order.", "r²SCAN's large moments on Mn made several metals' volumes over 5% too large in our tests."], "caution": "Some of these results are doubtful; see the notes after them.", "structure": {"origin_choice": 2, "cell": {"a": 4.012, "c": 6.538}, "sites": [["Mg", "2c", 0.25, 0.25, 0.3377], ["Mn", "2a", 0.75, 0.25, 0], ["Ge", "2c", 0.25, 0.25, 0.7557]], "relaxed_in": "r²SCAN", "starting_structure": "a measured one from the Crystallography Open Database"}, "values": {"sites": {"Mg": {"Vzz_1e21_V_per_m2": -1.01, "asymmetry": 0.0, "isotope": "25Mg", "quadrupole_coupling_size_MHz": 4.84, "highest_NQR_line_MHz": 1.45}, "Mn": {"Vzz_1e21_V_per_m2": 1.49, "asymmetry": 0.0, "Vzz_axis": "along c", "isotope": "55Mn", "quadrupole_coupling_size_MHz": 11.9, "highest_NQR_line_MHz": 3.56}, "Ge": {"Vzz_1e21_V_per_m2": -1.97, "asymmetry": 0.0, "isotope": "73Ge", "quadrupole_coupling_size_MHz": 9.36, "highest_NQR_line_MHz": 1.56}}}, "ground_state": {"method": "r²SCAN", "program": "dft", "energy_above_hull_meV_per_atom": 0, "magnetic_order": "antiferromagnetic"}, "notes_on_the_results": {"notes": ["By Löwdin's projections, Mn's d orbitals hold 5.68 electrons, and dxy + dx²−y² − (dxz + dyz)/2 − dz² is +0.01, with z along the axis of Vzz. These counts move charge from anions to cations, so they compare only between sites with like neighbours, and to about 0.03 electron. A positive imbalance makes Vzz more positive, but uneven p orbitals, which aren't counted, often outweigh it.", "At Mg and Ge, a coarser mesh of k-points may change the gradient by up to a quarter, or by 0.04 × 10²¹ V/m² where it is small."]}, "run_times": {"this_property": ["r²SCAN single point with electric field gradients, 2 runs (6 atoms, spin-polarised): 33 s (1,694 k-points) and 36 s (3,600 k-points) on 16 vCPUs.", "r²SCAN single point (6 atoms, 810 k-points, spin-polarised): 29 s on 4 vCPUs (AMD EPYC).", "Together these used 20 vCPU-minutes."]}}